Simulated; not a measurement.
{"material": "amorphous Si₈₈Ti₇Y₅ oxide", "family": "silicate, aluminate and oxynitride glasses", "design": {"Al": 0, "Mg": 0, "Sr": 0, "La": 0, "Y": 5, "Sc": 0, "Ta": 0, "Ti": 7, "nitrogen": 0}, "nominal_atomic_percent": {"Si": 29.58, "Ti": 2.35, "Y": 1.68, "O": 66.39}, "method": "A learned potential (a NEP fitted to r²SCAN) cooled 16 melts of about 400 atoms from 4062 K at 7 K/ps in LAMMPS. Anions were kept from pairing in the melts, and any percentage of N in the name is of the anions. The densities and neighbours are the potential's, at 300 K, over the 16 that stayed amorphous. The mean coordination counts the anions around a cation, which lie within 2.1 Å of Si, 2.55 Å of Ti and 3 Å of Y. The neighbours are counted in the same way. The rest are means over small cells, which the potential quenched faster. r²SCAN in the DFT code relaxed the atoms without spin, in a cell whose volume the potential had set, and HSE06 was run on the result. A gap lies between a cell's highest filled and lowest empty levels at Γ, so tail and defect states count. The formation energy is from the elements' crystals and O₂ and N₂ molecules, with no correction. The quench is many orders of magnitude faster than any real melt's, and the glass has no hydrogen or pores, so a deposited film may be denser or lighter. This composition may crystallise or unmix when it is really melted.", "check_against_measurements": {"summary": "This method's density was compared with 56 measurements on bulk silicate, aluminate and oxynitride glasses, of which 23 were new after the potential's last refit. It was 4% low on average and 11% low at worst, in the only glass with Ta, and a change between two glasses was off by 3.7% (root mean square). Only one glass had Ti, and every one with nitrogen also had Mg, Sr, Sc, Y or La. The number density is the same quantity over the known mean mass, so it has the same errors. No deposited film was compared, and nor was any gap, formation energy or coordination number.", "properties": {"density": {"bar": "met", "least_change_taken_as_resolved": "8%"}, "number density": {"bar": "met", "least_change_taken_as_resolved": "8%"}}}, "density_g_per_cm3": {"mean": 2.339, "standard_error": 0.013}, "atoms_per_nm3": {"mean": 65.333, "standard_error": 0.355}, "mean_coordination": {"mean": 4.109, "standard_error": 0.007}, "formation_energy_ev_per_atom": {"mean": -2.972, "standard_error": 0.009}, "r2scan_gap_ev": {"mean": 3.629, "standard_error": 0.351}, "hse06_gap_ev": {"mean": 4.977, "standard_error": 0.362}, "each_glass_density_g_per_cm3": [2.345, 2.346, 2.274, 2.345, 2.329, 2.344, 2.255, 2.428, 2.294, 2.396, 2.432, 2.347, 2.293, 2.307, 2.286, 2.395], "neighbours": {"Si": {"O": {"number": 4.003, "distance_angstrom": 1.625}}, "Ti": {"O": {"number": 4.325, "distance_angstrom": 1.868}}, "Y": {"O": {"number": 5.657, "distance_angstrom": 2.345}}}, "small_cells": {"asked": 6, "relaxed": 6, "with_hse06": 6, "whose_relaxation_ended_early": 0, "with_crystalline_order": 0}, "run_times": ["a learned potential's quench at 7 K/ps in LAMMPS, 4 melts to a run, 4 runs (399 to 401 atoms): 3,579 to 3,643 s each on 4 vCPUs (AMD EPYC).", "a learned potential's quench of 6 small cells in LAMMPS (80 atoms): 177 s on 4 vCPUs (AMD EPYC).", "r²SCAN relaxation, 6 runs (80 atoms): 39 to 77 s each on 16 vCPUs (AMD EPYC, Intel Xeon).", "r²SCAN single point, 6 runs (80 atoms): 6 to 13 s each on 16 vCPUs (AMD EPYC, Intel Xeon).", "HSE06 single point, 6 runs (80 atoms): 13 to 30 s each on 16 vCPUs (AMD EPYC, Intel Xeon)."]}